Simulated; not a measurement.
{"formula": "Hf3VIn2C2", "space_group": "P3m1", "property": "Bader charges", "method": {"name": "r²SCAN, with Bader's analysis of the density", "program": "our DFT code", "known_error": "In our tests on over 100 crystals, our DFT code's and VASP's mean charges of an element differed by 0.01 e in the median, and by about 0.3 e at most, in perchlorates, where our DFT code's match a calculation with all the electrons."}, "notes": ["Sites are numbered by element in the order of the structure's list, and are given only where an element's atoms differ by 0.05 e or more.", "A Bader charge is not an oxidation state: in a salt it's usually smaller, and in an alloy it also counts how the atoms share the space.", "Our own script averages the atoms' charges, and gives any maximum of the density on a bond between two like atoms of a non-metal or metalloid to those atoms.", "Electrons between the atoms, as in an electride, count as an atom's unless the density has a maximum there.", "The values leave out spin–orbit coupling.", "The remaining notes are on the crystal's structure and ground state.", "r²SCAN can give a metal moments that are too large, or that the real one lacks, and can choose the wrong order."], "caution": "The crystal's structure or ground state is in some doubt; see the notes after the results.", "structure": {"cell": {"a": 3.265, "c": 14.426}, "sites": [["Hf", "1a", 0, 0, 0], ["Hf", "1a", 0, 0, 0.3467], ["Hf", "1b", "1/3", "2/3", 0.5177], ["V", "1b", "1/3", "2/3", 0.8488], ["In", "1a", 0, 0, 0.691], ["In", "1b", "1/3", "2/3", 0.1738], ["C", "1c", "2/3", "1/3", 0.4316], ["C", "1c", "2/3", "1/3", 0.9163]], "relaxed_in": "r²SCAN", "starting_structure": "a calculated one from the Open Quantum Materials Database"}, "values": {"mean_charges_e": {"Hf": 1.6, "V": 1.19, "In": -0.82, "C": -2.18}, "charges_of_unlike_sites_e": {"In1": -0.73, "In2": -0.91, "C1": -2.28, "C2": -2.08}, "mean_basin_volumes_Å3": {"Hf": 14.0, "V": 11.0, "In": 26.5, "C": 13.6}}, "ground_state": {"method": "r²SCAN", "program": "our DFT code", "energy_above_hull_meV_per_atom": 45, "magnetic_order": "antiferromagnetic"}, "notes_on_the_results": {"notes": ["The remaining notes are on the crystal's structure and ground state.", "In its magnetic order, a distortion shifts atoms by up to 0.01 Å, which is averaged out in the structure that is given."]}, "run_times": {"this_property": ["Our DFT code, r²SCAN single point with Bader charges (16 atoms, 486 k-points, spin-polarised): 4.6 min on 16 vCPUs (AMD EPYC)."]}}